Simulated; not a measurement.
{"formula": "Na2TmWO4(PO4)", "space_group": "Ibca", "property": "surface energy and band edges", "of": {"face": "(0 0 1)", "termination": "2 O, with W at 0.97 Å beneath it as cut"}, "method": {"name": "r²SCAN on a slab, with HSE06 for the band edges that are marked so", "program": "our DFT code", "known_error": "In our tests on ten faces, ionisation energies were on average 0.4 eV off in HSE06 and 0.8 in r²SCAN, and up to 1.1 and 1.7 too low (MgO), and seven faces' affinities 0.3 and 0.4 eV off on average, and up to 0.9 and 1.2; the surface energy is untested."}, "notes": ["The band edges are the crystal's own, and leave out the face's states in the gap.", "The cut breaks 9.9 Na–O (2.27 Å) bonds per nm², for the two new faces together.", "The band edges leave out the 4f levels of Tm, which may really lie in the gap and set the ionisation energy or the affinity.", "The slab is bare and stoichiometric. A learned potential (PET-OMat) chose its cut and starting positions, from which r²SCAN relaxed it, with its middle held. A reconstruction may have been missed.", "The values leave out spin–orbit coupling.", "The remaining notes are on the crystal's structure and ground state.", "Tm is calculated as trivalent, with its 4f electrons held in the core, so their moment and levels are left out. Its PAW file is pslibrary's, regenerated with an added f projector that was set by agreement with VASP.", "Tm's empty 4f level may really lie below the conduction band, and narrow the gap.", "The gap in r²SCAN is usually too narrow, unless a real 4f level lies inside it.", "The ground state's values with spin–orbit coupling are our DFT code's without it, plus the changes that VASP finds in r²SCAN, since our DFT code can't add it with our PAW files that hold 4f electrons in the core."], "structure": {"cell": {"a": 6.782, "b": 11.97, "c": 17.979}, "sites": [["Na", "16f", 0.0056, 0.0569, 0.1542], ["Tm", "8d", 0.25, 0.3209, 0], ["W", "8e", 0, 0.25, 0.3238], ["P", "8d", 0.25, 0.0678, 0], ["O", "16f", 0.0408, 0.129, 0.7696], ["O", "16f", 0.073, 0.1484, 0.0065], ["O", "16f", 0.2142, 0.2269, 0.3802], ["O", "16f", 0.2409, 0.0088, 0.5682]], "relaxed_in": "r²SCAN", "starting_structure": "a calculated one from the Materials Project", "slab": {"atoms": 156, "thickness_A": 27.0, "surface_cell": {"a": 6.78, "b": 11.97, "gamma": 90.0}}}, "values": {"surface_energy_J_per_m2": 0.38, "ionisation_energy_eV": 7.95, "electron_affinity_eV": 2.6, "ionisation_energy_hse06_eV": 8.76, "electron_affinity_hse06_eV": 2.29, "gap_at_face_eV": 5.21, "filled_surface_states_above_valence_top_eV": 0.14, "tensile_surface_stress_averaged_over_directions_N_per_m": 0.1, "outer_atoms_move_out_from_slab_middle_A": {"O": -0.07}}, "ground_state": {"method": "r²SCAN", "program": "our DFT code", "energy_above_hull_meV_per_atom": 22, "magnetic_order_without_4f_moments": "none"}, "run_times": {"this_property": ["The learned potential PET-OMat, first guess at the structure, which DFT may not use (52 atoms): 12 s on 4 vCPUs (AMD EPYC).", "The learned potential PET-OMat, screening and relaxations of candidate slabs, 4 runs: from 3.5 min (at most 128 atoms, 1 face) to 17 min (at most 200 atoms, 6 faces) on 16 vCPUs, summing to 37 min.", "Our DFT code, r²SCAN relaxation in a fixed cell, 6 runs (cell with vacuum): from 37 s (156 atoms, 6 k-points, 3 steps) to 6.3 min (104 atoms, 9 k-points, 8 steps) on 16 vCPUs, summing to 14 min.", "Our DFT code, r²SCAN single point, 9 runs: from 15 s (104 atoms, 4 k-points, cell with vacuum) to 1.8 min (156 atoms, 9 k-points, cell with vacuum) on 16 vCPUs, summing to 6.3 min.", "Our DFT code, r²SCAN single point, 2 runs (52 atoms): 25 s (16 k-points) and 53 s (18 k-points) on 4 vCPUs (Intel Xeon).", "Our DFT code, r²SCAN single point with band energies, 3 runs (156 atoms, cell with vacuum): from 1.8 min (4 k-points, bands at 14 k-points) to 5.0 min (9 k-points, bands at 15 k-points) on 16 vCPUs, summing to 9.8 min.", "Our DFT code, r²SCAN single point with band energies, 2 runs (52 atoms, bands at 1 k-point): 30 s (16 k-points) and 31 s (12 k-points) on 4 vCPUs (Intel Xeon).", "Our DFT code, HSE06 single point with band energies (52 atoms, 16 k-points, bands at 1 k-point): 5.5 min on 32 vCPUs (Intel Xeon).", "Our DFT code, HSE06 single point, 2 runs (104 atoms, 4 k-points, cell with vacuum): 36 min to 2.2 h each on 32 vCPUs (Intel Xeon).", "Together these used 111 vCPU-hours.", "These runs were for 3 cuts of its faces together."]}}